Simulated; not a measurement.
{"film": "Al3Sc", "face": "Al₃Sc(111)", "precursor": "Sc(Me-amd)3", "co_reactants": ["Al(C2H5)3"], "abbreviations": {"HMe-amd": "N,N'-dimethylacetamidine, C4H10N2", "Me-amd": "N,N'-dimethylacetamidinate, C4H9N2"}, "about": "A calculated cycle of thermal atomic layer deposition (ALD), in growth on one face of the film itself, so it says nothing of nucleation on another material. Its values are calculated, and use a measurement only where they say so. The precursor and the process may never have been tried, and volatility wasn't calculated. * marks an adsorbed species, (g) a gas and (s) a solid. Formulas show which atoms are joined, and no multiple bonds.", "caveat": "In rev-vdW-DF2's tests of this slab with Cl, CO and an adatom, a finer k-mesh than the energies' moved an energy of adsorption by up to 0.03 eV (2.3%), a wider cell (where the site was the same) by 0.04 eV (2.8%), and more held layers by 0.11 eV (7.6%), where the percentages are of those energies' mean size.", "series": ["Thermal ALD on Al₃Sc(111) with Al(C2H5)3, in which the metal's precursor changes", "Thermal ALD on Al₃Sc(111) from Sc(Me-amd)3, in which the co-reactant changes", "Thermal ALD from Sc(Me-amd)3 and Al(C2H5)3, in which the film or its face changes"], "conditions": "Sc(Me-amd)3 at 10 Pa for 2 s, then Al(C2H5)3 at 100 Pa for 10 s, each followed by 5 s in vacuum. Single Al(C2H5)3 units are in equilibrium with larger molecules, which are taken to land as such units with no barrier.", "method": {"slab": "The slab was cut from the crystal at rev-vdW-DF2's lattice (a = 4.094 Å), and is 7.3 Å thick, with its lowest 50% of atoms held and Al and Sc outermost. In rev-vdW-DF2 it had the lowest surface energy of 9 endings of 5 low-index faces that aren't polar, each in its smallest cell, at chemical potentials midway between those of the film's equilibria with its two neighbouring solids.", "dft": "Plane-wave PAW DFT in our DFT code. Each adsorbed fragment and each step was calculated alone on a slab about 11 to 14 Å wide. Learned potentials proposed poses and paths, and rev-vdW-DF2 gave the structures and the adsorbates' harmonic vibrations. r²SCAN+rVV10, optB88-vdW and RPBE are single points on those. optB88-vdW is close kin to rev-vdW-DF2, so their agreement shows little. RPBE has no dispersion, and can leave a molecule unbound on those structures, which acts as a false barrier to its landing, so its kinetics means little for bulky precursors.", "network": "The steps were listed by rule: the loss of each ligand, the scissions of small fragments, chosen transfers of H and of ligands, and the ways to volatile products. A step outside that list may be faster. A metal complex or silane that any of our cycles doses is taken only in the pose in which it lands, even where a step makes it on the face. Some have a form that is lower by 0.2 to about 2 eV, so such a step can be far too slow. A larger ligand breaks down only by the one or two routes that a rough search with the learned potential PET-MAD found easiest, and takes H in one order. That choice matters: for one Ru precursor, adding other cycles' carbon fragments cut the growth 7 to 600 times, and the precursor's own deposition thousands of times. The co-reactant by itself runs on all this cycle's steps, which depend on the precursor's ligands, so its own deposit, and whether growth counts as self-limited, can differ greatly between cycles on one face.", "rates": "Harmonic transition-state theory, on the adsorbates' own modes less a saddle's lowest, with those under 50 cm⁻¹ raised to that, and ideal gases with their full entropy. There's no tunnelling, and equivalent paths count once. Diffusion and a molecule's landing in its adsorbed state are assumed to have no barrier. An atom joins or leaves a solid, with no barrier, as a bare adatom. On a flat face a lone one usually lies well above the solid, so the last ligand may leave more easily at a real step or island. A metal atom can also do so with one of the face's O, as at a kink, and in a further run with one halogen. Either can give etching, which may or may not be real. Where DFT's layers of a compound film's own elements, or of Al or Zn, gather into islands, atoms also pass straight between those and the solids, which can speed etching as well as growth, though a step's values are a lone adatom's. Other atoms first have to leave theirs.", "simulation": "Our own mean-field rate equations, with 15 sites a nm² and nothing fitted to measurements, ran from the clean face for up to 100 cycles. Residues can go on building up for thousands, so even a growth that isn't marked as still changing may later fall, or stop. By-products never return, one with a metal, Si or B but no C or H leaves no faster than its vapour pressure in that functional allows (where it isn't also a reactant, and the calculated solids and 100 Pa of O2 can make it up; RPBE's is often many powers of ten above the others', and can give false etching), and the face keeps its structure. In a cycle, residues stay on top and block the face, and a solid that their chemical potentials favour is only noted. The precursor was also run by itself, on the steps that all its cycles on this face share, and once more with its metal's carbides, nitrides, oxides and phosphides free to grow and one atomic layer of the film within reach. Any carbon of its own can also become graphite, with no barrier, in a third such run, and in no other. In those three its own O, and its N except on a nitride, are crowded as its other fragments are. No other solid has a surface of its own, so the model can miss the growth of an oxide that ends a real window. The cycles ended sooner only where they repeated exactly, or were very slow to integrate. Any others are marked as still changing if their deposit varied by over 5% plus 0.005 atoms a nm² in the last 30, unless they swing. A swing's mean can depend on the time steps. The metal and each calculated compound of the film's two elements can grow, with no barrier to nucleation or to mixing, though a bare metal atom reaches a compound only through its pure solid, and one atomic layer of the earlier film can react in each cycle, or in the whole of a reactant's run by itself. Many windows rest on that depth. Bare foreign adatoms that are under 1e-20 a site name no solid, unless the face also holds islands of them, or bare carbon chains.", "crowding": "A fragment's binding weakens as in DFT's layers of it, or of one with the same two or more atoms other than H, and steeply beyond the densest, which a small cell can make too sharp for a large ligand. Any other, and NH3, is raised by the layer's spreading pressure times its van der Waals footprint, and if it's volatile by at most its binding. Any attraction in DFT's layers is left out, unless single atoms gather into islands. A gas with a calculated vapour pressure counts as volatile above 1e-4 Pa, a sharp switch that can itself start or stop the growth. Only this cycle's own layers lend their curves, so another cycle on this face may crowd the same fragment differently. A molecule that may lie on top of the layer takes almost no room, so one that evaporates slowly can pile up past a layer. A metal complex's saddle is raised as its reactants are, and any other by the mean of its two sides. There are no hydrogen bonds between unlike species, so NH3 and H2O are hindered too much. In 5678 of our rev-vdW-DF2 calculations of a fragment or a saddle in a layer of another, made after this rule was chosen, the mean rise was 0.52 eV, and 0.80 eV by this rule, whose mean error was 0.50 eV (77% of the rises' mean size). 40% of those layers were of O, CO, Cl or F, and 75% on pure metals. A full layer can jam, since a step's products need their whole size in it, which can give a false lack of growth. Growth can be very sensitive to those sizes: making one residue 7% smaller cut one cycle's a hundredfold, and giving fragments that differ only in H their own sizes, in place of one, moved some onsets by over 200 K, in several functionals alike. The model also assumes that H crowds only H, that bare metal atoms crowd only each other, that a co-reactant's own O, N, halogen, Si, B, Al or Zn species crowd only each other (but for O beside a halide or oxide precursor), and that all the rest crowd each other. In DFT's layers those groups do crowd each other. The assumption stands in for a real layer's defects and for reactions on top of it, so the groups' amounts can add up to more than a real face holds. One further run has a single group. Where a layer was calculated in two cells, and its lone fragment binds more strongly in the wider one than in the narrower, that gain is left out, as is any smaller repulsion."}, "checks_against_measurements": ["This model missed our pass mark against published processes (70% of each outcome right, and temperatures within 50 K, better than guessing their median and 75% in order). So did an earlier version, whose cases guided its changes. It ran at its own doses, on flat faces, and is fitted to no case, but wasn't built blind to any. Growth counted, self-limited or not, at any temperature that the paper tried, unless one foreign solid stayed favoured. The figures are rev-vdW-DF2's. Its new cases are too few for a pass. Of 6 processes that grew the metal, it grew it in 3, but all of those are just old cases with one more dose. In 6 that grew an oxide or a nitride, it grew no metal, but nothing else either. For 7 precursors, its temperatures of decomposition were a mean 219 K from the published ones (42% of the absolute temperature; +162 K with its sign), or 120 K (23%; +40 K) if their carbon can become graphite, against 85 K for guessing their median. Many of the published ones are only upper bounds, and one is disputed. On the old cases, which are no test of the changes, it grew the metal in 19 of the 24 that did (RPBE in 4, and rev-vdW-DF2 in 2 if every adsorbate crowds every other), and wrongly in 3 of the 11 that didn't. It was off by 78 K (16%; +58 K) in 18 lowest reported temperatures of growth, against 47 K for guessing, and by 267 K (50%; +255 K) in 8 of decomposition, or 126 K (24%; +37 K) with graphite, against 86 K. Temperatures outside 50 to 650 °C count as those ends, and without graphite 9 of the 15 precursors didn't decompose below 650 °C. Most of the processes that grew the metal burn the ligands of Ru, Rh or Ir, and none confirms the model's growth from a chloride, or of a silicide or an aluminide.", "Against the tabulated enthalpies of 26 whole reactions of 12 precursors (halides, carbonyls and RuO₄), for each molecule of precursor, the mean absolute error was 1.57 eV (47% of the mean size) in rev-vdW-DF2, 1.59 (47%) in r²SCAN+rVV10, 1.94 (57%) in optB88-vdW and 1.76 (52%) in RPBE. Every one was too far uphill in every method, so the methods' spread doesn't show this error. VASP repeated three of them in all but RPBE, and was a further 0.05 to 0.36 eV uphill (2% to 13% of the error). In rev-vdW-DF2, 93 differences between them of over 0.3 eV (5.1 on average) were 15% off, and 95% had the right sign. So rev-vdW-DF2 missed our pass mark (0.5 eV and 15%). For 3 that burn two precursors' ligands, the mean absolute error was 5.53 eV (8.9% of the mean size) in rev-vdW-DF2, 4.46 (7.1%) in r²SCAN+rVV10, 5.67 (9.1%) in optB88-vdW and 4.88 (7.8%) in RPBE. So rev-vdW-DF2 missed our pass mark (the same).", "Against 15 barriers of small molecules on Ru, Rh, Ir and NiAl, derived from measurements (three are those of functionals that match molecular beams, one of them RPBE), the mean absolute error was 0.41 eV (46% of the mean size) in rev-vdW-DF2, 0.50 (55%) in r²SCAN+rVV10, 0.35 (39%) in optB88-vdW and 0.16 (18%) in RPBE. On average rev-vdW-DF2 put the 7 from the gas 0.56 eV (77%) too low, the 5 splittings on the surface 0.29 eV (31%) too low and the 3 recombinations 0.28 eV (22%) too high. In rev-vdW-DF2, 29 differences between them of over 0.2 eV (0.87 on average) were 58% off, and 86% had the right sign. So rev-vdW-DF2 missed our pass mark (0.2 eV and 25%, with differences under 50% off and 85% right in sign). RPBE met it. Trends between faces are barely tested. No measured case had a halogen, a precursor or a large ligand, or was on Mo or a silicide.", "Against 9 binding energies of H, O and small molecules on Ru, Rh and Ir, derived from measurements, the mean absolute error was 0.33 eV (29% of the mean size) in rev-vdW-DF2, 0.49 (43%) in r²SCAN+rVV10, 0.33 (29%) in optB88-vdW and 0.29 (25%) in RPBE. In rev-vdW-DF2, all of them were too strong. RPBE's error is mostly that of NH₃ and two alkanes, which it binds too weakly or not at all. In rev-vdW-DF2, 7 differences between them of over 0.2 eV (0.61 on average) were 25% off, and 100% had the right sign. So rev-vdW-DF2 missed our pass mark (0.2 eV and 25%, with differences under 50% off and 85% right in sign). Trends between faces are barely tested. No measured case had a halogen, a precursor or a large ligand, or was on Mo or a compound."], "this_network": {"fragments": 54, "steps": {"with a saddle": 87, "with no saddle on their lowest proposed path": 1}, "layers": 15}, "how_steps_are_given": "Each functional's list is the reaction energy and the barrier (electronic, in eV), and log10 of the rate constant per second at 200, 300 and 400 °C. All are for the bare face, and count from reactants that lie apart, so crowding changes them. A rate is the constant times each reactant's coverage, and a landing's is for one site at its dose's pressure. The bonds and the prefactor are rev-vdW-DF2's, and the prefactor goes with the electronic barrier at 300 °C. The lists of fastest steps rank only scissions, chosen transfers and desorption, and not additions or most other reverse steps, which may be faster.", "cycle": {"simulation": "rev-vdW-DF2's at 400 °C", "outcome": "the cycles deposit an excess of the co-reactant's metal, with solid C favoured; the co-reactant by itself, from the clean face, goes on depositing its own metal", "route": "A closed route for one unit of film, which doesn't run at any useful rate. It's pieced together from the commonest steps in any of that simulation's cycles, with a preference for taking up a co-reactant and for ordinary by-products.", "net": {"reaction": "Sc(Me-amd)3(g) + 3 Al(C2H5)3(g) → Al3Sc(s) + 3 CH3CHNCH3(g) + 9 C2H4(g) + 3 HCN(g) + 6 H2(g)", "electronic energy, and free energy at 200, 300 and 400 °C with each gas at 1 bar, in eV": {"rev-vdW-DF2": [16.11, 3.14, 0.85, -1.42], "r²SCAN+rVV10": [17.83, 4.86, 2.57, 0.3], "optB88-vdW": [16.34, 3.37, 1.08, -1.18], "RPBE": [13.28, 0.31, -1.98, -4.25]}, "agreement": "The functionals disagree on the sign at 300 °C, where they differ by up to 4.55 eV, or 281% of its mean size.", "by_other_methods": {"about": "Enthalpy at 298 K, partly from measurement. The gases and the solid's free atoms are in each method, in Gaussians, with rev-vdW-DF2's vibrations. The atoms condense by their elements' measured enthalpies of sublimation (CRC Handbook, 2000), and a compound forms from its elements in rev-vdW-DF2. It has no spin–orbit coupling, whose lowering of a heavy atom would put deposition further downhill. No rate or simulation uses it. Against the tabulated enthalpies of 12 reductions of gaseous halides and oxides by H₂, the mean absolute error was 0.46 eV (20% of the mean size) in ωB97M-V, 0.55 (23%) in ωB97M(2) and 0.35 (15%) in CCSD(T). So ωB97M-V missed our pass mark (0.5 eV and 15%). On the 26 reactions by which the slabs' methods were checked, the mean absolute error was 0.72 eV (21% of the mean size) in ωB97M-V, 0.85 (25%) in ωB97M(2) and 0.32 (9.4%) in CCSD(T). On the 3 that burn ligands, the mean absolute error was 1.68 eV (2.7% of the mean size) in ωB97M-V, 1.68 (2.7%) in ωB97M(2) and 0.32 (2.1%) in CCSD(T) (on the 1 that gave a value). No scored case had Rh or Ir.", "enthalpy_at_25_°C_eV": {"ωB97M-V": 14.76, "ωB97M(2)": 14.54}}}, "doses": [{"dose": "Sc(Me-amd)3", "sum": "Sc(Me-amd)3(g) + 3 Al* → Al3Sc(s) + 3 CH3CHNCH3(g) + 3 HCN(g) + 3/2 H2(g)", "steps": [{"step": "Sc(Me-amd)3(g) → Sc(Me-amd)3*", "rev-vdW-DF2": [-2.61, 0.0, 3.7, 3.6, 3.6], "r²SCAN+rVV10": [-2.73, 0.0, 3.7, 3.6, 3.6], "optB88-vdW": [-2.78, 0.0, 3.7, 3.6, 3.6], "RPBE": [0.24, 0.24, -9.2, -8.5, -8.0]}, {"step": "Sc(Me-amd)3* → Sc(Me-amd)2* + Me-amd*", "rev-vdW-DF2": [-0.33, 0.18, 10.2, 10.6, 10.8], "r²SCAN+rVV10": [-0.36, 0.21, 9.9, 10.3, 10.6], "optB88-vdW": [-0.28, 0.17, 10.3, 10.6, 10.8], "RPBE": [-0.38, 0.14, 10.6, 10.9, 11.1], "bonds_at_the_saddle": "Sc–N 2.79 Å", "log10_prefactor": 12.1}, {"step": "Sc(Me-amd)2* → Sc(CH3NC(CH3)NCH2)(Me-amd)* + H*", "rev-vdW-DF2": [-0.01, 0.93, 5.0, 6.4, 7.4], "r²SCAN+rVV10": [-0.04, 1.0, 4.2, 5.7, 6.8], "optB88-vdW": [0.01, 0.98, 4.3, 5.9, 6.9], "RPBE": [0.13, 1.08, 3.3, 5.0, 6.2], "bonds_at_the_saddle": "C–H 1.79 Å", "log10_prefactor": 14.5}, {"step": "Sc(CH3NC(CH3)NCH2)(Me-amd)* → Sc(Me-amd)* + CH3NC(CH3)NCH2*", "rev-vdW-DF2": [0.49, 0.91, 1.3, 2.9, 4.1], "r²SCAN+rVV10": [0.42, 0.91, 1.2, 2.9, 4.1], "optB88-vdW": [0.55, 0.92, 1.1, 2.8, 4.0], "RPBE": [0.59, 1.4, -3.9, -1.4, 0.4], "bonds_at_the_saddle": "Sc–N 3.19 Å", "log10_prefactor": 10.9}, {"step": "Sc(Me-amd)* → Sc(CH3NC(CH3)NCH2)* + H*", "rev-vdW-DF2": [0.07, 0.98, 3.4, 4.9, 6.0], "r²SCAN+rVV10": [0.07, 1.09, 2.2, 3.9, 5.2], "optB88-vdW": [0.08, 1.01, 3.1, 4.7, 5.8], "RPBE": [0.46, 1.22, 0.9, 2.8, 4.2], "bonds_at_the_saddle": "C–H 1.81 Å", "log10_prefactor": 13.5}, {"step": "Sc(CH3NC(CH3)NCH2)* → Sc* + CH3NC(CH3)NCH2*", "note": "Its lowest proposed path had no saddle. Any further barrier is the height of a pose on that path over the lowest one.", "rev-vdW-DF2": [0.83, 1.09, 0.9, 3.0, 4.4], "r²SCAN+rVV10": [0.89, 1.22, -0.5, 1.8, 3.5], "optB88-vdW": [0.84, 1.09, 0.9, 2.9, 4.4], "RPBE": [1.03, 1.3, -1.4, 1.1, 2.8], "log10_prefactor": 12.5}, {"step": "CH3NC(CH3)NCH2* → CH3CNCH3* + CH2N*", "times": "2", "rev-vdW-DF2": [-0.19, 0.81, 4.0, 5.4, 6.4], "r²SCAN+rVV10": [-0.13, 0.91, 3.0, 4.6, 5.7], "optB88-vdW": [-0.28, 0.73, 4.9, 6.1, 7.0], "RPBE": [-0.06, 1.08, 1.2, 3.1, 4.4], "bonds_at_the_saddle": "N–C 1.89 Å", "log10_prefactor": 12.5}, {"step": "Me-amd* → CH3CNCH3* + CH3N*", "rev-vdW-DF2": [-0.94, 0.32, 9.5, 10.0, 10.4], "r²SCAN+rVV10": [-1.03, 0.29, 9.8, 10.3, 10.7], "optB88-vdW": [-0.98, 0.33, 9.4, 9.9, 10.4], "RPBE": [-1.03, 0.35, 9.2, 9.8, 10.2], "bonds_at_the_saddle": "N–C 1.80 Å", "log10_prefactor": 12.9}, {"step": "CH3N* → CH2N* + H*", "rev-vdW-DF2": [0.66, 0.95, 4.4, 5.9, 7.0], "r²SCAN+rVV10": [0.74, 1.02, 3.7, 5.3, 6.4], "optB88-vdW": [0.65, 0.98, 4.1, 5.6, 6.7], "RPBE": [0.72, 1.02, 3.6, 5.3, 6.4], "bonds_at_the_saddle": "C–H 1.79 Å", "log10_prefactor": 14.2}, {"step": "CH2N* → HCN* + H*", "times": "3", "rev-vdW-DF2": [0.25, 1.0, 3.6, 5.1, 6.3], "r²SCAN+rVV10": [0.11, 1.0, 3.5, 5.1, 6.2], "optB88-vdW": [0.2, 1.02, 3.3, 4.9, 6.1], "RPBE": [0.44, 1.08, 2.7, 4.5, 5.7], "bonds_at_the_saddle": "C–H 1.59 Å", "log10_prefactor": 13.9}, {"step": "CH3CNCH3* + H* → CH3CHNCH3*", "times": "3", "rev-vdW-DF2": [0.04, 0.54, 7.0, 8.1, 8.8], "r²SCAN+rVV10": [0.05, 0.59, 6.5, 7.6, 8.4], "optB88-vdW": [0.05, 0.57, 6.7, 7.8, 8.5], "RPBE": [0.03, 0.56, 6.8, 7.9, 8.6], "bonds_at_the_saddle": "C–H 1.59 Å", "log10_prefactor": 12.8}, {"step": "CH3CHNCH3* → CH3CHNCH3(g)", "times": "3", "rev-vdW-DF2": [1.78, 1.78, -0.1, 3.0, 5.2], "r²SCAN+rVV10": [1.93, 1.93, -1.8, 1.7, 4.1], "optB88-vdW": [1.82, 1.82, -0.6, 2.7, 4.9], "RPBE": [0.61, 0.61, 12.3, 13.1, 13.1], "log10_prefactor": 18.7}, {"step": "HCN* → HCN(g)", "times": "3", "rev-vdW-DF2": [1.74, 1.74, -1.3, 1.8, 4.1], "r²SCAN+rVV10": [1.94, 1.94, -3.4, 0.1, 2.6], "optB88-vdW": [1.8, 1.8, -2.0, 1.3, 3.6], "RPBE": [0.9, 0.9, 7.7, 9.3, 10.4], "log10_prefactor": 17.1}, {"step": "2 H* → H2*", "times": "3/2", "note": "Its top is the highest of several saddles.", "rev-vdW-DF2": [0.59, 1.05, 2.3, 4.3, 5.6], "r²SCAN+rVV10": [0.71, 1.14, 1.3, 3.5, 4.9], "optB88-vdW": [0.6, 1.1, 1.8, 3.8, 5.2], "RPBE": [0.52, 1.03, 2.5, 4.4, 5.8], "bonds_at_the_saddle": "H–H 1.01 Å", "log10_prefactor": 13.5}, {"step": "H2* → H2(g)", "times": "3/2", "rev-vdW-DF2": [0.28, 0.28, 11.8, 12.1, 12.3], "r²SCAN+rVV10": [0.3, 0.3, 11.5, 11.9, 12.2], "optB88-vdW": [0.27, 0.27, 11.9, 12.2, 12.4], "RPBE": [0.09, 0.09, 13.0, 13.1, 13.1], "log10_prefactor": 14.6}, {"step": "Sc* → Sc(s)", "reaction_energy_eV": {"rev-vdW-DF2": -0.43, "r²SCAN+rVV10": -0.4, "optB88-vdW": -0.45, "RPBE": -0.41}}, {"step": "Sc(s) + Al* → ScAl(s)", "reaction_energy_eV": {"rev-vdW-DF2": -1.0, "r²SCAN+rVV10": -1.02, "optB88-vdW": -0.94, "RPBE": -0.97}}, {"step": "1/2 ScAl(s) + Al* → 1/2 Al3Sc(s)", "times": "2", "reaction_energy_eV": {"rev-vdW-DF2": -0.53, "r²SCAN+rVV10": -0.54, "optB88-vdW": -0.47, "RPBE": -0.54}}]}, {"dose": "Al(C2H5)3", "sum": "3 Al(C2H5)3(g) → 3 Al* + 9 C2H4(g) + 9/2 H2(g)", "steps": [{"step": "Al(C2H5)3(g) → Al(C2H5)3*", "times": "3", "rev-vdW-DF2": [-1.43, 0.0, 4.9, 4.8, 4.8], "r²SCAN+rVV10": [-1.47, 0.0, 4.9, 4.8, 4.8], "optB88-vdW": [-1.49, 0.0, 4.9, 4.8, 4.8], "RPBE": [-0.05, 0.0, -0.3, -0.2, -0.2]}, {"step": "Al(C2H5)3* → Al(C2H5)2* + C2H5*", "times": "3", "rev-vdW-DF2": [-0.34, 0.18, 10.1, 10.4, 10.7], "r²SCAN+rVV10": [-0.45, 0.13, 10.6, 10.9, 11.0], "optB88-vdW": [-0.25, 0.21, 9.7, 10.1, 10.4], "RPBE": [-0.36, 0.24, 9.4, 9.9, 10.2], "bonds_at_the_saddle": "Al–C 2.63 Å", "log10_prefactor": 12.0}, {"step": "Al(C2H5)2* → Al(C2H5)* + C2H5*", "times": "3", "rev-vdW-DF2": [0.02, 0.78, 3.9, 5.3, 6.3], "r²SCAN+rVV10": [-0.1, 0.72, 4.6, 5.9, 6.8], "optB88-vdW": [0.07, 0.83, 3.4, 4.9, 6.0], "RPBE": [0.06, 0.93, 2.4, 4.1, 5.2], "bonds_at_the_saddle": "Al–C 2.52 Å", "log10_prefactor": 12.2}, {"step": "Al(C2H5)* → Al* + C2H5*", "times": "3", "rev-vdW-DF2": [0.2, 1.14, 1.5, 3.5, 4.9], "r²SCAN+rVV10": [0.19, 1.31, -0.3, 2.0, 3.7], "optB88-vdW": [0.25, 1.14, 1.5, 3.5, 4.9], "RPBE": [0.58, 1.38, -1.1, 1.4, 3.2], "bonds_at_the_saddle": "Al–C 2.93 Å", "log10_prefactor": 13.5}, {"step": "C2H5* → C2H4* + H*", "times": "9", "rev-vdW-DF2": [0.0, 0.81, 6.4, 7.7, 8.7], "r²SCAN+rVV10": [-0.04, 0.92, 5.2, 6.7, 7.8], "optB88-vdW": [-0.01, 0.8, 6.5, 7.8, 8.7], "RPBE": [0.17, 0.78, 6.6, 7.9, 8.8], "bonds_at_the_saddle": "C–H 1.54 Å", "log10_prefactor": 14.8}, {"step": "C2H4* → C2H4(g)", "times": "9", "rev-vdW-DF2": [0.99, 0.99, 6.5, 8.3, 9.5], "r²SCAN+rVV10": [1.14, 1.14, 4.9, 6.9, 8.3], "optB88-vdW": [0.96, 0.96, 6.8, 8.5, 9.7], "RPBE": [0.26, 0.26, 13.0, 13.1, 13.1], "log10_prefactor": 17.0}, {"step": "2 H* → H2*", "times": "9/2", "values": "as above"}, {"step": "H2* → H2(g)", "times": "9/2", "values": "as above"}]}]}, "competing_reactions": {"fastest_steps_of_each_reactant_and_ligand": {"Sc(Me-amd)3*": [{"step": "Sc(Me-amd)3* → Sc(Me-amd)2* + Me-amd*", "values": "as above"}, {"step": "Sc(Me-amd)3* → Sc(CH3NC(CH3)NCH2)(Me-amd)2* + H*", "rev-vdW-DF2": [-0.12, 0.92, 5.3, 6.7, 7.7], "r²SCAN+rVV10": [-0.19, 1.01, 4.3, 5.9, 7.0], "optB88-vdW": [-0.1, 0.97, 4.8, 6.3, 7.3], "RPBE": [0.09, 1.17, 2.7, 4.5, 5.8], "bonds_at_the_saddle": "C–H 1.72 Å", "log10_prefactor": 14.8}, {"step": "Sc(Me-amd)3* + H* → Sc(Me-amd)2* + HMe-amd*", "note": "Its top is the highest of several saddles.", "rev-vdW-DF2": [0.2, 1.28, 0.1, 2.4, 4.1], "r²SCAN+rVV10": [0.21, 1.37, -0.9, 1.6, 3.4], "optB88-vdW": [0.32, 1.36, -0.7, 1.8, 3.6], "RPBE": [-0.02, 1.25, 0.4, 2.7, 4.3], "bonds_at_the_saddle": "Sc–N 2.49 Å, N–H 1.25 Å", "log10_prefactor": 13.7}, {"step": "Sc(Me-amd)3* → Sc(Me-amd)3(g)", "rev-vdW-DF2": [2.61, 2.61, -4.5, 0.2, 3.4], "r²SCAN+rVV10": [2.73, 2.73, -5.7, -0.8, 2.6], "optB88-vdW": [2.78, 2.78, -6.3, -1.3, 2.1], "RPBE": [-0.24, 0.0, 13.0, 13.1, 13.1], "log10_prefactor": 23.1}], "Al(C2H5)3*": [{"step": "Al(C2H5)3* → Al(C2H5)2* + C2H5*", "values": "as above"}, {"step": "Al(C2H5)3* → Al(C2H5)3(g)", "rev-vdW-DF2": [1.43, 1.43, 3.5, 6.0, 7.8], "r²SCAN+rVV10": [1.47, 1.47, 3.1, 5.7, 7.5], "optB88-vdW": [1.49, 1.49, 2.8, 5.5, 7.3], "RPBE": [0.05, 0.05, 13.0, 13.1, 13.1], "log10_prefactor": 18.6}], "Me-amd*": [{"step": "Me-amd* → CH3CNCH3* + CH3N*", "values": "as above"}, {"step": "Me-amd* → CH3NC(CH3)NCH2* + H*", "rev-vdW-DF2": [-0.08, 1.02, 3.5, 5.1, 6.3], "r²SCAN+rVV10": [-0.15, 1.08, 2.8, 4.6, 5.8], "optB88-vdW": [-0.05, 1.05, 3.2, 4.8, 6.0], "RPBE": [-0.25, 1.16, 2.0, 3.9, 5.2], "bonds_at_the_saddle": "C–H 1.93 Å", "log10_prefactor": 14.1}], "C2H5*": [{"step": "C2H5* → C2H4* + H*", "values": "as above"}, {"step": "C2H5* → CH3CH* + H*", "rev-vdW-DF2": [-0.35, 0.89, 4.8, 6.2, 7.3], "r²SCAN+rVV10": [-0.41, 0.94, 4.4, 5.9, 7.0], "optB88-vdW": [-0.37, 0.93, 4.5, 6.0, 7.0], "RPBE": [-0.22, 1.0, 3.7, 5.3, 6.5], "bonds_at_the_saddle": "C–H 1.61 Å", "log10_prefactor": 14.1}, {"step": "C2H5* → CH2* + CH3*", "rev-vdW-DF2": [-0.26, 1.8, -5.0, -1.8, 0.5], "r²SCAN+rVV10": [-0.33, 1.92, -6.3, -2.9, -0.4], "optB88-vdW": [-0.3, 1.76, -4.6, -1.5, 0.8], "RPBE": [-0.13, 1.81, -5.1, -1.8, 0.5], "bonds_at_the_saddle": "C–C 2.18 Å", "log10_prefactor": 14.1}]}, "the_precursor_alone": {"about": "One dose and purge of the precursor on the clean face at 400 °C, in rev-vdW-DF2's simulation.", "gases_given_off_less_taken_up_per_nm2": {"H2(g)": 10, "Sc(Me-amd)3(g)": -0.87, "CH3CHNCH3(g)": 0.34, "HCN(g)": 0.072, "CH3NCCH2(g)": 0.07, "C2H2(g)": 0.026, "C2H4(g)": 0.012}, "left_on_each_nm2": {"N*": 4.7, "C2*": 4.2, "C*": 0.7, "Al*": 0.12}, "one_of_its_routes": "2 Al3Sc(s) + Sc(Me-amd)3(g) → 3 ScAl2(s) + 3 CH3CHNCH3(g) + 3 H2(g) + 3/2 C2* + 3 N*", "steps": [{"step": "Sc(Me-amd)3(g) → Sc(Me-amd)3*", "values": "as above"}, {"step": "Sc(Me-amd)3* → Sc(Me-amd)2* + Me-amd*", "values": "as above"}, {"step": "Sc(Me-amd)2* → Sc(CH3NC(CH3)NCH2)(Me-amd)* + H*", "values": "as above"}, {"step": "Sc(CH3NC(CH3)NCH2)(Me-amd)* → Sc(Me-amd)* + CH3NC(CH3)NCH2*", "values": "as above"}, {"step": "Sc(Me-amd)* → Sc(CH3NC(CH3)NCH2)* + H*", "values": "as above"}, {"step": "Sc(CH3NC(CH3)NCH2)* → Sc* + CH3NC(CH3)NCH2*", "values": "as above"}, {"step": "CH3NC(CH3)NCH2* → CH3CNCH3* + CH2N*", "times": "2", "values": "as above"}, {"step": "Me-amd* → CH3CNCH3* + CH3N*", "values": "as above"}, {"step": "CH3N* → CH2N* + H*", "values": "as above"}, {"step": "CH2N* → HCN* + H*", "times": "3", "values": "as above"}, {"step": "HCN* → CH* + N*", "times": "3", "rev-vdW-DF2": [-0.53, 0.59, 7.3, 8.4, 9.1], "r²SCAN+rVV10": [-0.58, 0.62, 7.1, 8.2, 9.0], "optB88-vdW": [-0.65, 0.53, 8.0, 9.0, 9.6], "RPBE": [-0.47, 0.72, 6.0, 7.3, 8.2], "bonds_at_the_saddle": "C–N 2.14 Å", "log10_prefactor": 13.6}, {"step": "2 CH* → C2H2*", "times": "3/2", "rev-vdW-DF2": [-0.45, 0.61, 6.1, 7.3, 8.1], "r²SCAN+rVV10": [-0.24, 0.81, 3.9, 5.5, 6.5], "optB88-vdW": [-0.34, 0.67, 5.4, 6.7, 7.6], "RPBE": [-0.64, 0.54, 6.8, 7.9, 8.6], "bonds_at_the_saddle": "C–C 2.39 Å", "log10_prefactor": 12.6}, {"step": "C2H2* → CHC* + H*", "times": "3/2", "rev-vdW-DF2": [0.38, 1.45, -0.4, 2.0, 3.7], "r²SCAN+rVV10": [0.25, 1.52, -1.2, 1.4, 3.2], "optB88-vdW": [0.35, 1.47, -0.7, 1.8, 3.5], "RPBE": [0.59, 1.52, -1.3, 1.3, 3.1], "bonds_at_the_saddle": "C–H 1.57 Å", "log10_prefactor": 14.7}, {"step": "CHC* → C2* + H*", "times": "3/2", "rev-vdW-DF2": [-0.21, 0.88, 5.0, 6.4, 7.5], "r²SCAN+rVV10": [-0.19, 1.01, 3.7, 5.4, 6.5], "optB88-vdW": [-0.26, 0.89, 4.9, 6.4, 7.4], "RPBE": [-0.07, 0.99, 3.9, 5.5, 6.7], "bonds_at_the_saddle": "C–H 1.58 Å", "log10_prefactor": 14.2}, {"step": "CH3CNCH3* + H* → CH3CHNCH3*", "times": "3", "values": "as above"}, {"step": "CH3CHNCH3* → CH3CHNCH3(g)", "times": "3", "values": "as above"}, {"step": "2 H* → H2*", "times": "3", "values": "as above"}, {"step": "H2* → H2(g)", "times": "3", "values": "as above"}, {"step": "Sc* → Sc(s)", "values": "as above"}, {"step": "Al3Sc(s) → ScAl2(s) + Al*", "times": "2", "reaction_energy_eV": {"rev-vdW-DF2": 0.48, "r²SCAN+rVV10": 0.39, "optB88-vdW": 0.41, "RPBE": 0.42}}, {"step": "1/2 Sc(s) + Al* → 1/2 ScAl2(s)", "times": "2", "reaction_energy_eV": {"rev-vdW-DF2": -0.8, "r²SCAN+rVV10": -0.86, "optB88-vdW": -0.74, "RPBE": -0.82}}]}, "by_thermodynamics": {"about": "Each reactant's most favourable overall reaction by itself or with the film, whatever its rate, among the calculated solids and this network's gases, by rev-vdW-DF2's free energy at 300 °C.", "Sc(Me-amd)3": {"reaction": "16/3 Al3Sc(s) + Sc(Me-amd)3(g) → 4 Al4C3(s) + 1/3 ScH2(s) + 6 ScN(s) + 79/6 H2(g)", "electronic energy, and free energy at 200, 300 and 400 °C with each gas at 1 bar, in eV": {"rev-vdW-DF2": [-13.8, -22.53, -23.66, -24.84], "r²SCAN+rVV10": [-15.39, -24.12, -25.25, -26.43], "optB88-vdW": [-16.66, -25.39, -26.52, -27.7], "RPBE": [-6.73, -15.46, -16.6, -17.77]}, "agreement": "The functionals agree on the sign at 300 °C, where they differ by up to 9.92 eV, or 43% of its mean size."}, "Al(C2H5)3": {"reaction": "7/3 Al3Sc(s) + Al(C2H5)3(g) → 2 Al4C3(s) + 7/3 ScH2(s) + 31/6 H2(g)", "electronic energy, and free energy at 200, 300 and 400 °C with each gas at 1 bar, in eV": {"rev-vdW-DF2": [-1.56, -4.49, -4.79, -5.09], "r²SCAN+rVV10": [-1.94, -4.86, -5.16, -5.47], "optB88-vdW": [-2.59, -5.52, -5.81, -6.12], "RPBE": [1.66, -1.27, -1.56, -1.87]}, "agreement": "The functionals agree on the sign at 300 °C, where they differ by up to 4.25 eV, or 98% of its mean size."}}, "decomposition_in_the_gas": {"method": "Single points in Gaussian bases in our DFT code, on PBE0-D3(BJ) structures, for the single steps that a search with the learned potential OrbMol-v2 found likeliest. Saddles have transition-state theory's rates, and bonds that break without one a ceiling, from rejoining at every collision. The rates are for 10 Pa of the vapour in 100 Pa of N2, and are forward ones alone, so less is lost where the products rejoin. Surfaces, chains and routes of several steps aren't counted, and can be far faster. Against 5 measured rates of silanes' and aluminium alkyls' eliminations at high pressure, the rates were off by a mean factor of 18.1 in ωB97M-V, 19.8 in PBE0-D3(BJ) and 86.0 in r²SCAN-D4. As free-energy barriers, in ωB97M-V, 8 differences between them of over 0.2 eV (0.68 on average) were 29% off, and 100% had the right sign. So ωB97M-V missed our pass mark (tenfold, with differences under 50% off and 85% right in sign). No transition metal's rate was checked, nor the slowing at low pressure. These rates aren't in the simulation.", "Sc(Me-amd)3": {"fastest_at_400_°C": "Sc(Me-amd)3 → Sc(CH3NC(CH2)NCH3)(Me-amd) + HMe-amd", "log10 of a ceiling on the calculated channels' forward rate per second at 200, 300 and 400 °C": {"ωB97M-V": [-11.9, -6.5, -2.8], "PBE0-D3(BJ)": [-10.9, -5.7, -2.0], "r²SCAN-D4": [-10.8, -5.7, -2.0], "ωB97M(2)": [-12.3, -6.8, -3.0]}}, "Al(C2H5)3": {"fastest_at_400_°C": "Al(C2H5)3 → AlH(C2H5)2 + C2H4", "log10 of the calculated channels' forward rate per second at 200, 300 and 400 °C": {"ωB97M-V": [-1.5, 1.0, 2.8], "PBE0-D3(BJ)": [-0.8, 1.6, 3.3], "r²SCAN-D4": [0.5, 2.6, 4.2], "ωB97M(2)": [-2.0, 0.6, 2.4], "CCSD(T)": [-1.8, 0.8, 2.6]}}}}, "simulated_growth": {"about": "Simulated every 25 °C. Growth is the metal's atoms a nm² in the last cycle, and counts from 0.15. It's unlimited, as in chemical vapour deposition, if it's over 30 or if a dose of the precursor by itself still deposits over a quarter as much after 200 to 1,900 s of it, on the shared steps, which lack any traps or routes that this cycle's add. That deposit may then still be changing, by tenfold or more. What one reactant deposits otherwise is named at about that share, and etching is a net loss of the metal. Such rates assume an endless supply of gas. Self-limited growth needn't be saturated, since the cycle may clear the residues that stop a reactant by itself. A window is where growth is self-limited, the metal's share of the deposit is within 9 at.% of the film's, the precursor doesn't go on depositing with its residues, and no foreign solid is named. One is named only if it's favoured at the end of every dose (in unlimited growth, of the precursor's), among the elements and the incomplete set of compounds, nearly all binary, that were calculated. The face also has to hold over one atom a nm² of each of its foreign elements, even if only in whole ligands, so a solid may be favoured within a window too. Of several, the one that gains most for each of its atoms is named, though another may be more stable. All four functionals put every checked deposition from a halide, a carbonyl or RuO4 too far uphill, by about half of its enthalpy's mean size, so a lack of growth, or etching, may be false even where they agree.", "doubt": "As the precursor lands, a ligand already lets go of much of its hold on the metal, so its binding includes that, and its first barriers aren't those of the whole molecule. Whether a search finds such a form is partly chance, and can make similar precursors' binding differ by over 2 eV. The precursor's carbon has no sink in the model's main runs, so any that stays shuts the face, and limits the growth by assumption. A lack of deposition by the precursor alone, or a window's upper end, is therefore no sign that it's stable. In the other limit, if its carbon can also become graphite with no barrier, which may be too easy, the precursor alone first goes on depositing at 625 °C in rev-vdW-DF2. Only bare C atoms and chains become graphite, so any other fragments can jam the face, and delay that by over 100 K.", "rev-vdW-DF2": {"outcomes": {"50 to 75 °C": "no growth of Al3Sc, with solid ScN favoured", "100 to 125 °C": "no growth of Al3Sc, with solid AlN favoured", "150 to 200 °C": "no growth of Al3Sc, with solid C favoured", "225 °C": "no growth of Al3Sc, with solid ScN favoured", "250 to 300 °C": "no growth of Al3Sc, with solid C favoured", "325 to 350 °C": "no growth of Al3Sc, with solid C favoured; the co-reactant by itself, from the clean face, goes on depositing its own metal", "375 to 650 °C": "the cycles deposit an excess of the co-reactant's metal, with solid C favoured; the co-reactant by itself, from the clean face, goes on depositing its own metal"}, "°C": [100, 150, 200, 250, 300, 350, 400], "Sc in a cycle": [0, 0, 0, 0, 0, 0, 0], "Al in a cycle": [0, 0, 0, 0, 0.083, 0.8, 5.5], "Sc from the precursor alone, with no sink for its carbon": [0, 0.0089, 0, 0, 0, 0, 0], "Sc from the precursor alone, if its residues can form solids, and its carbon graphite, with no barrier": [0, 0.027, 0, 0, 0, 0, 0], "atoms from Al(C2H5)3 alone, in one dose after a long exposure of the clean face": [0.011, 0, 0, 0, 0.13, 1.2, 8.6], "still_changing_in_the_last_cycle": "300 and 500 °C", "C left in broken ligands by its first dose": [7.1, 6.7, 7.8, 9.0, 9.0, 9.0, 9.0], "at_350_°C_where_the_cycles_give_no_growth": {"left_on_each_nm2": {"Al*": 14, "N*": 4.8, "C2*": 4.6, "Al(C2H5)*": 2.6}}}, "r²SCAN+rVV10": {"outcomes": {"50 to 100 °C": "no growth of Al3Sc, with solid ScN favoured", "125 to 150 °C": "no growth of Al3Sc, with solid C favoured", "175 °C": "no growth of Al3Sc, with solid ScN favoured", "200 to 350 °C": "no growth of Al3Sc, with solid C favoured", "375 to 400 °C": "no growth of Al3Sc, with solid C favoured; the co-reactant by itself, from the clean face, goes on depositing its own metal", "425 to 650 °C": "the cycles deposit an excess of the co-reactant's metal, with solid C favoured; the co-reactant by itself, from the clean face, goes on depositing its own metal"}, "°C": [100, 150, 200, 250, 300, 350, 400], "Sc in a cycle": [0, 0, 0, 0, 0, 0, 0], "Al in a cycle": [0, 0, 0, 0, 0, 0, 0.75], "Sc from the precursor alone, with no sink for its carbon": [0, 0, 0.011, 0, 0, 0, 0], "Sc from the precursor alone, if its residues can form solids, and its carbon graphite, with no barrier": [0, 0, 0.01, 0, 0, 0, 0], "atoms from Al(C2H5)3 alone, in one dose after a long exposure of the clean face": [0, 0, 0, 0, 0, 0.11, 1.2], "still_changing_in_the_last_cycle": "525 °C", "C left in broken ligands by its first dose": [7.2, 7.1, 6.7, 8.6, 8.8, 8.7, 8.7], "at_400_°C_where_the_cycles_give_no_growth": {"left_on_each_nm2": {"Al*": 14, "N*": 4.7, "C2*": 4.0, "Al(C2H5)*": 3.1}}}, "optB88-vdW": {"outcomes": {"50 °C": "no growth of Al3Sc, with solid ScN favoured", "75 to 150 °C": "no growth of Al3Sc, with solid AlN favoured", "175 to 200 °C": "no growth of Al3Sc, with solid C favoured", "225 °C": "no growth of Al3Sc, with solid ScN favoured", "250 to 300 °C": "no growth of Al3Sc, with solid C favoured", "325 to 350 °C": "no growth of Al3Sc, with solid C favoured; the co-reactant by itself, from the clean face, goes on depositing its own metal", "375 to 650 °C": "the cycles deposit an excess of the co-reactant's metal, with solid C favoured; the co-reactant by itself, from the clean face, goes on depositing its own metal"}, "°C": [100, 150, 200, 250, 300, 350, 400], "Sc in a cycle": [0, 0, 0, 0, 0, 0, 0], "Al in a cycle": [0, 0, 0, 0, 0.06, 0.67, 4.7], "Sc from the precursor alone, with no sink for its carbon": [0, 0.0079, 0, 0, 0, 0, 0], "Sc from the precursor alone, if its residues can form solids, and its carbon graphite, with no barrier": [0, 0.019, 0, 0, 0, 0, 0], "atoms from Al(C2H5)3 alone, in one dose after a long exposure of the clean face": [0.021, 0, 0, 0, 0.018, 1.0, 7.4], "still_changing_in_the_last_cycle": "300 and 500 to 525 °C", "C left in broken ligands by its first dose": [7.0, 6.8, 7.8, 9.2, 9.0, 9.0, 9.0], "at_350_°C_where_the_cycles_give_no_growth": {"left_on_each_nm2": {"Al*": 14, "N*": 4.8, "C2*": 4.6, "Al(C2H5)*": 3.6}}}, "RPBE": {"outcomes": {"50 to 425 °C": "no growth of Al3Sc", "450 to 650 °C": "no growth of Al3Sc; the co-reactant by itself, from the clean face, goes on depositing its own metal"}, "°C": [100, 150, 200, 250, 300, 350, 400], "Sc in a cycle": [0, 0, 0, 0, 0, 0, 0], "Al in a cycle": [0, 0, 0, 0, 0, 0, 0.0052], "Sc from the precursor alone, with no sink for its carbon": [0, 0, 0, 0, 0, 0, 0], "Sc from the precursor alone, if its residues can form solids, and its carbon graphite, with no barrier": [0, 0, 0, 0, 0, 0, 0], "still_changing_in_the_last_cycle": "425 to 475 °C", "C left in broken ligands by its first dose": [0, 0, 0, 0, 0, 0, 0], "at_400_°C_where_the_cycles_give_no_growth": {"left_on_each_nm2": {"Al*": 12, "C*": 0.27}}}, "rev-vdW-DF2, if every adsorbate crowds every other": {"50 to 225 °C": "no growth of Al3Sc, with solid AlN favoured", "250 to 275 °C": "no growth of Al3Sc, with solid AlN favoured; the co-reactant by itself, from the clean face, goes on depositing its own metal", "300 to 450 °C": "the cycles deposit an excess of the co-reactant's metal, with solid AlN favoured; the co-reactant by itself, from the clean face, goes on depositing its own metal", "475 to 650 °C": "the cycles deposit an excess of the co-reactant's metal, with solid C favoured; the co-reactant by itself, from the clean face, goes on depositing its own metal"}}, "one_simulated_cycle": {"about": "Cycle 100 of rev-vdW-DF2's simulation at 400 °C, on each nm². Only the largest amounts are given.", "doses": [{"dose": "Sc(Me-amd)3", "gases_given_off_less_taken_up": {"C2H4(g)": 0.24, "H2(g)": 0.13, "Al(C2H5)3(g)": 0.058, "C2H2(g)": 0.0066}, "left_after_its_purge": {"Al*": 14, "N*": 4.7, "C2*": 4.6, "Al(C2H5)*": 0.88, "C*": 0.38}, "change_in_solids": {"Al(s)": 0.36}}, {"dose": "Al(C2H5)3", "gases_given_off_less_taken_up": {"C2H4(g)": 16, "H2(g)": 8.5, "Al(C2H5)3(g)": -5.6, "C2H2(g)": 0.4}, "left_after_its_purge": {"Al*": 14, "N*": 4.7, "C2*": 4.6, "Al(C2H5)*": 1.3, "C*": 0.37}, "change_in_solids": {"Al(s)": 5.1}}]}, "simulated_window_up_to_400_°C": {"rev-vdW-DF2": "none", "r²SCAN+rVV10": "none", "optB88-vdW": "none", "RPBE": "none", "agreement": "No functional has one.", "rev-vdW-DF2, if every adsorbate crowds every other": "none"}}